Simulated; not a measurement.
{"material": "amorphous ZrSiO₄", "defect": "Bi in place of Zr", "method": "These results are calculated by density functional theory, in the hybrid HSE06 unless a key names another functional. The film is modelled by 6 periodic cells, with no surface, which were chosen from 8 for a low energy, a wide gap and few dangling bonds. First the learned potential PET-MAD-S 1.6 quenched them from the melt at about 70 K/ps, with springs to keep hot anions from pairing. r²SCAN then aged each by keeping whichever of over 100 local disturbances lowered it, and r²SCAN+rVV10 relaxed it to zero stress. Plain r²SCAN then relaxed its atoms once more. Each site is a random Zr atom of a cell. The film only relaxes about the defect, and isn't melted or annealed with it, so an impurity that was there during growth may be bonded otherwise. Our plane-wave PAW DFT code relaxed each charge at fixed volume and spin, first in r²SCAN (500 eV) from distorted starts and from the neighbouring charges' structures, and then in HSE06 (450 eV) from the best of those, at Γ. Spin–orbit coupling and zero-point motion are left out. Charged cells have Kumagai and Oba's correction, and vertical levels that of Gake et al., both in our own code, with the film's dielectric constants from perturbation theory in r²SCAN, at Γ in one to three of its cells.", "known_error": "In our tests, mostly on vacancies, H and main-group guests in oxides and nitrides, a site's thermodynamic level in HSE06 moved by 0.05 eV in VASP at the same structures (root mean square), by 0.2 in a cell four times as large, and by 0.2 with 60% more starts, which moved a mean of six sites by 0.1. Most hardly moved, and a few by 1 eV or more. Those starts moved HSE06's vertical levels by 0.4 eV, and formation energies in both HSE06 and r²SCAN by 0.2, apart from two sites in Si₃N₄. Where we compared them, HSE06's gaps of such cells lay from about 1.5 eV under measured ones (SiO₂ and AlN) to about 1 over (Nb₂O₅), so whether a level near an edge is in a real film's gap isn't settled.", "check_against_measurements": "In HSE06, eleven vertical levels in amorphous oxides were 0.9 eV from measured absorption, photoemission and detrapping energies (root mean square), which misses our bar of 0.6, though an absorption also has the attraction that these leave out. The error in a change was 1.2 eV, against 2.1 for predicting none. HSE06's thermodynamic levels in two silicate glasses failed against redox potentials in melts: under 80% of pairs were in order, and changes were worse than predicting none. A melt compensates each charge and these cells don't, and the errors follow the defect's charge, by about 1 eV for each unit.", "definitions": "A level is the Fermi level at which two relaxed charges are equal in energy, whatever barrier lies between them. A vertical level keeps the atoms of its first charge, and has no attraction between electron and hole. Each method's edges are its own highest filled and lowest empty levels of the same cell with nothing added. They can be tail states, and they and the film's own traps can lie on the miscoordinated atoms that a fast quench leaves. U is the level at which a charge gains an electron less that at which it loses one. It is given only at sites where every carrier is on or beside the defect, and the spin on the Bi changes in both steps with no bond between anions made or broken, so its mean needn't be the difference of the mean levels. A carrier counts as spread if under about half of it lies in a sphere of 15 atoms' volume. So small a cell can't hold a shallow, hydrogen-like state. A state with no unpaired electron is spin-restricted. Each method has its own state of each charge, which is the lowest that it found, except that one with a spread carrier has to be 0.7 eV lower to count, and one with a carrier trapped elsewhere 0.5 eV. Charges that weren't tried can be lower, as the film itself can trap further carriers. A bond is any contact within 0.45 Å of the covalent radii's sum that no third atom bridges at over 80°. Formation energies have the Fermi level at the method's own valence edge, and exchange atoms with rhombohedral Bi and ω-Zr. They leave out what the glass itself gained, where undoing the defect shows a gain. If the Bi held all the change, its formal valence would be the charge plus 4. An atom's spin or share is that in its Voronoi cell.", "charges_tried": ["+1", "0", "−1", "−2"], "site": "6 of 6", "place_angstrom": [7.33, 7.28, 4.37], "bonds_of_the_Zr_that_was_there_in_r2scan": "O at 2.02, O at 2.04, O at 2.11, O at 2.19, O at 2.24, O at 2.24, O at 2.49 Å", "the_host_cells_atoms_by_number_of_bonds_in_r2scan": {"O": {"2": 35, "3": 34, "4": 3}, "Si": {"4": 18}, "Zr": {"5": 2, "6": 10, "7": 6}}, "structure_before_relaxing_made_from_the_r2scan_host": {"lattice_angstrom": [[11.493, 0.127, -0.229], [0.129, 11.53, 0.532], [-0.223, 0.533, 11.874]], "positions_angstrom": {"O1": [0.69, 11.19, 5.48], "O2": [3.76, 3.92, 1.26], "O3": [10.2, 10.14, 3.83], "O4": [6.95, 8.45, 7.84], "O5": [6.27, 6.02, 8.61], "O6": [3.19, 11.39, 8.85], "O7": [3.93, 5.15, 7.48], "O8": [8.71, 8.94, 1.39], "O9": [8.44, 11.08, 5.5], "O10": [2.68, 10.1, 6.4], "O11": [10.08, 3.16, 7.82], "O12": [5.23, 7.72, 4.8], "O13": [10.98, 7.57, 9.25], "O14": [10.46, 5.07, 10.06], "O15": [11.54, 8.64, 5.4], "O16": [4.95, 1.86, 7.53], "O17": [3.82, 9.1, 10.24], "O18": [7.54, 11.36, 7.92], "O19": [10.24, 3.72, 0.63], "O20": [3.02, 7.05, 5.9], "O21": [3.48, 1.28, 5.2], "O22": [6.88, 4.84, 4.14], "O23": [6.75, 7.47, 2.42], "O24": [1.28, 9.05, 11.17], "O25": [6.57, 9.98, 9.75], "O26": [8.97, 4.36, 5.8], "O27": [11.13, 8.78, 13.45], "O28": [5.29, 3.03, 3.14], "O29": [2.55, 6.64, 0.9], "O30": [4.29, 5.33, 4.16], "O31": [8.18, 4.93, 10.75], "O32": [4.55, 6.66, 10.72], "O33": [1.39, 9.73, 3.57], "O34": [9.21, 3.63, 3.26], "O35": [4.28, 10.37, 4.34], "O36": [6.21, 10.03, 1.52], "O37": [0.1, 1.9, 9.8], "O38": [2.37, 0.59, 2.05], "O39": [9.17, 9.41, 8.63], "O40": [11.55, 9.71, 7.76], "O41": [2.96, 7.49, 3.36], "O42": [4.43, 7.83, 7.79], "O43": [8.82, 8.46, 5.57], "O44": [0.95, 11.07, 9.72], "O45": [5.23, 10.45, 7.42], "O46": [7.61, 9.39, 3.67], "O47": [5.19, 3.4, 5.66], "O48": [7.07, 6.38, 6.16], "O49": [8.57, 1.82, 6.14], "O50": [11.35, 6.31, 6.96], "O51": [7.18, 7.32, 10.57], "O52": [2.22, 6.84, 8.62], "O53": [2.78, 11.99, 0.08], "O54": [0.15, 0.36, 0.32], "O55": [9.56, 6.41, 0.81], "O56": [5.38, 3.83, 9.91], "O57": [4.55, 0.02, 10.54], "O58": [10.07, 11.45, 10.59], "O59": [1.4, 2.62, 0.62], "O60": [7.43, 3.57, 7.74], "O61": [6.29, 3.94, 0.83], "O62": [5.07, 1.53, 1.05], "O63": [3.18, 9.65, 1.08], "O64": [9.4, 2.46, 10.74], "O65": [1.08, 3.78, 8.33], "O66": [8.83, 6.71, 8.18], "O67": [0.55, 1.43, 7.18], "O68": [9.76, 8.74, 11.14], "O69": [8.99, 6.11, 3.79], "O70": [1.56, 5.66, 10.85], "O71": [0.67, 4.98, 2.42], "O72": [6.17, 1.0, 5.34], "Si73": [4.84, 1.78, 5.86], "Si74": [0.12, 2.5, 8.3], "Si75": [5.39, 4.18, 4.24], "Si76": [7.24, 8.97, 2.07], "Si77": [8.52, 4.61, 4.3], "Si78": [9.54, 4.05, 10.99], "Si79": [10.55, 1.3, 10.58], "Si80": [7.65, 9.83, 8.53], "Si81": [5.1, 3.08, 1.51], "Si82": [3.36, 6.64, 7.47], "Si83": [7.32, 6.81, 7.65], "Si84": [8.76, 3.23, 6.93], "Si85": [0.22, 9.81, 4.7], "Si86": [9.93, 8.02, 0.87], "Si87": [7.61, 0.58, 5.95], "Si88": [3.86, 6.85, 4.49], "Si89": [8.87, 9.81, 4.64], "Si90": [1.6, 1.04, 0.66], "Zr91": [2.65, 11.39, 4.5], "Zr92": [10.99, 9.79, 9.79], "Zr93": [1.9, 8.35, 1.93], "Zr94": [1.38, 11.11, 7.67], "Zr95": [9.2, 6.89, 10.25], "Zr96": [5.49, 4.02, 8.0], "Zr97": [1.93, 4.5, 0.93], "Zr98": [0.52, 5.55, 8.96], "Zr99": [2.58, 10.75, 10.82], "Zr100": [4.62, 11.22, 1.19], "Zr101": [10.51, 8.03, 7.04], "Zr102": [10.24, 4.96, 2.11], "Zr103": [5.49, 8.12, 9.6], "Zr104": [6.39, 4.79, -0.94], "Zr105": [2.58, 7.43, 10.82], "Zr106": [4.42, 9.31, 6.1], "Zr107": [5.13, 11.56, 9.09], "Bi108": [7.33, 7.28, 4.37]}}, "gap_in_hse06_ev": 5.68, "gap_in_r2scan_ev": 4.44, "levels": [{"charges": "+1/0", "above_valence_edge_in_hse06_ev": 1.16, "below_conduction_edge_in_hse06_ev": 4.52, "above_valence_edge_in_r2scan_ev": 0.33}, {"charges": "0/−1", "above_valence_edge_in_hse06_ev": 1.33, "below_conduction_edge_in_hse06_ev": 4.35, "above_valence_edge_in_r2scan_ev": 0.63}, {"charges": "−1/−2", "above_valence_edge_in_hse06_ev": 5.01, "below_conduction_edge_in_hse06_ev": 0.67, "above_valence_edge_in_r2scan_ev": 4.21}], "vertical_levels": [{"from_charge": "+1", "to_charge": "0", "above_valence_edge_in_hse06_ev": 2.8, "below_conduction_edge_in_hse06_ev": 2.88}, {"from_charge": "0", "to_charge": "+1", "above_valence_edge_in_hse06_ev": -0.16, "below_conduction_edge_in_hse06_ev": 5.83, "notes_on_hse06": ["Here it lies within the valence band."]}, {"from_charge": "0", "to_charge": "−1", "above_valence_edge_in_hse06_ev": 2.58, "below_conduction_edge_in_hse06_ev": 3.1}, {"from_charge": "−1", "to_charge": "0", "above_valence_edge_in_hse06_ev": 0.2, "below_conduction_edge_in_hse06_ev": 5.48}, {"from_charge": "−2", "to_charge": "−1", "above_valence_edge_in_hse06_ev": 3.32, "below_conduction_edge_in_hse06_ev": 2.36}], "u_by_charge_in_hse06_ev": {"0": 0.17, "−1": 3.68}, "states_in_hse06": [{"charge": "+1", "unpaired_electrons": 0, "lowest_of_the_charges_tried_at_fermi_levels": "below 1.16 eV", "formation_energy_in_r2scan_ev": 8.19, "correction_included_in_hse06_ev": 0.2, "bonds_of_the_added_Bi": "O at 2.00, O at 2.00, O at 2.06, O at 2.10, O at 2.15, O at 2.45 Å", "other_minima": [{"uncorrected_energy_over_this_in_hse06_ev": 0.35, "unpaired_electrons": 2, "carriers": "some trapped elsewhere in the film"}], "unpaired_electrons_tried_in_either_method": [0, 2], "starts": {"HSE06": 2, "r²SCAN": 15}, "largest_force_ev_per_angstrom": 0.028, "relaxed_positions_of_atoms_that_moved_over_0.15_angstrom": {"O3": [10.2, 10.29, 3.76], "O9": [8.56, 11.04, 5.66], "O15": [11.32, 8.74, 5.4], "O23": [6.77, 7.73, 2.53], "O36": [6.18, 10.02, 1.28], "O43": [8.61, 8.53, 5.22], "O46": [7.57, 10.06, 3.44], "Si76": [7.31, 9.25, 2.06], "Si89": [8.8, 10.02, 4.47]}}, {"charge": "0", "unpaired_electrons": 1, "carriers": "on or beside the defect", "lowest_of_the_charges_tried_at_fermi_levels": "above 1.16 eV and below 1.33 eV", "formation_energy_in_r2scan_ev": 8.52, "bonds_of_the_added_Bi": "O at 2.10, O at 2.18, O at 2.24, O at 2.31, O at 2.33, O at 2.54, O at 2.58 Å", "atoms_with_most_spin": [{"atom": "O23", "spin": 0.38, "from_the_added_atom_angstrom": 2.2, "bonds": "Si at 1.65, Bi at 2.18 Å"}, {"atom": "Bi108", "spin": 0.17}, {"atom": "O48", "spin": 0.16, "from_the_added_atom_angstrom": 2.1, "bonds": "Si at 1.59, Bi at 2.10 Å"}], "unpaired_electrons_tried_in_either_method": [1], "starts": {"HSE06": 1, "r²SCAN": 14}, "largest_force_ev_per_angstrom": 0.049, "relaxed_positions_of_atoms_that_moved_over_0.15_angstrom": {"O20": [2.94, 6.89, 5.92], "O22": [6.94, 4.7, 4.12], "O23": [6.69, 7.64, 2.31], "O36": [6.3, 10.15, 1.41], "O46": [7.63, 9.65, 3.61], "O69": [9.08, 5.98, 3.74], "Si76": [7.33, 9.14, 2.06]}}, {"charge": "−1", "unpaired_electrons": 0, "carriers": "on or beside the defect", "lowest_of_the_charges_tried_at_fermi_levels": "above 1.33 eV and below 5.01 eV", "formation_energy_in_r2scan_ev": 9.15, "correction_included_in_hse06_ev": 0.09, "bonds_of_the_added_Bi": "O at 2.17, O at 2.34, O at 2.37, O at 2.39, O at 2.44, O at 2.50 Å", "unpaired_electrons_tried_in_either_method": [0, 2], "starts": {"HSE06": 1, "r²SCAN": 22}, "largest_force_ev_per_angstrom": 0.018, "relaxed_positions_of_atoms_that_moved_over_0.15_angstrom": {"O3": [10.31, 10.03, 3.81], "O5": [6.23, 6.07, 8.77], "O9": [8.54, 11.32, 5.15], "O12": [5.04, 7.79, 4.86], "O15": [11.68, 8.63, 5.49], "O18": [7.78, 11.12, 7.64], "O20": [2.9, 6.85, 5.94], "O22": [6.98, 4.68, 4.06], "O23": [6.7, 7.54, 2.27], "O25": [6.5, 10.02, 9.6], "O34": [9.32, 3.45, 3.23], "O36": [6.38, 10.11, 1.46], "O38": [2.09, 0.71, 2.19], "O39": [9.06, 9.2, 8.87], "O40": [11.35, 9.86, 7.76], "O41": [2.84, 7.31, 3.41], "O43": [8.93, 8.72, 5.76], "O45": [5.26, 10.59, 7.35], "O48": [6.74, 6.01, 6.36], "O53": [2.72, 11.87, 0.21], "O64": [9.36, 2.54, 10.58], "O68": [9.9, 8.72, 11.2], "O69": [9.15, 5.91, 3.66], "Si77": [8.63, 4.47, 4.22], "Si87": [7.71, 0.57, 5.82], "Zr96": [5.61, 4.12, 7.92], "Bi108": [7.22, 7.15, 4.34]}}, {"charge": "−2", "unpaired_electrons": 1, "carriers": "on or beside the defect", "lowest_of_the_charges_tried_at_fermi_levels": "above 5.01 eV", "formation_energy_in_r2scan_ev": 13.35, "correction_included_in_hse06_ev": 0.55, "bonds_of_the_added_Bi": "O at 2.15, O at 2.37, O at 2.39 Å", "atoms_with_most_spin": [{"atom": "Bi108", "spin": 0.61}], "other_minima": [{"uncorrected_energy_over_this_in_hse06_ev": 0.18, "unpaired_electrons": 1}], "unpaired_electrons_tried_in_either_method": [1], "starts": {"HSE06": 2, "r²SCAN": 20}, "largest_force_ev_per_angstrom": 0.029, "relaxed_positions_of_atoms_that_moved_over_0.15_angstrom": {"O3": [10.37, 10.06, 3.82], "O4": [6.85, 8.38, 7.67], "O5": [6.24, 6.09, 8.74], "O7": [3.93, 5.14, 7.69], "O8": [8.92, 9.14, 1.31], "O9": [8.61, 11.42, 5.14], "O12": [4.85, 7.76, 4.85], "O14": [10.36, 5.18, 9.95], "O15": [11.74, 8.61, 5.48], "O18": [7.8, 11.11, 7.62], "O20": [2.79, 6.66, 5.97], "O22": [7.03, 4.15, 4.21], "O23": [6.69, 7.88, 2.0], "O25": [6.5, 9.99, 9.56], "O26": [9.12, 4.32, 5.83], "O28": [5.07, 2.98, 3.12], "O30": [4.42, 5.28, 4.22], "O33": [1.55, 9.69, 3.65], "O34": [9.5, 3.43, 3.32], "O36": [6.5, 10.45, 1.43], "O38": [2.12, 0.7, 2.19], "O39": [9.02, 9.17, 8.88], "O40": [11.35, 9.87, 7.74], "O41": [2.71, 7.16, 3.43], "O43": [9.0, 8.87, 5.81], "O45": [5.27, 10.6, 7.35], "O46": [7.77, 9.64, 3.56], "O48": [6.64, 5.89, 6.33], "O53": [2.68, 11.85, 0.21], "O54": [0.02, 0.46, 0.35], "O55": [9.57, 6.49, 1.06], "O56": [5.49, 3.86, 9.8], "O60": [7.57, 3.6, 7.84], "O62": [4.85, 1.55, 1.02], "O63": [3.31, 9.57, 1.14], "O66": [8.74, 6.7, 8.03], "O67": [0.69, 1.45, 7.22], "O68": [9.94, 8.63, 11.18], "O69": [8.98, 5.83, 3.67], "Si75": [5.43, 4.03, 4.27], "Si76": [7.45, 9.28, 1.99], "Si77": [8.64, 4.36, 4.3], "Si80": [7.61, 9.71, 8.37], "Si83": [7.2, 6.72, 7.55], "Si87": [7.73, 0.59, 5.81], "Si88": [3.66, 6.68, 4.59], "Si89": [8.96, 9.94, 4.6], "Zr95": [9.11, 7.04, 10.07], "Zr96": [5.64, 4.16, 7.86], "Bi108": [6.93, 6.99, 3.95]}}]}